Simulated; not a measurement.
{"formula": "SrCaLa2In4", "space_group": "R-3m", "property": "plasma frequency and Fermi velocity", "method": {"name": "r²SCAN", "program": "The DFT code and BoltzTraP2 26.3.1", "known_error": "In our tests on 28 metals, its plasma frequencies missed the measured ones by 13% in the median and were mostly too high, most of all in the magnets Fe and FeSn, at 1.7 and 2.6 times the measured."}, "notes": ["BoltzTraP2 interpolated the bands from 663 irreducible k-points. The sums over the Fermi surface are at 300 K, without spin–orbit coupling. The plasma frequency is Drude's, unscreened. All electrons are taken to have one mean free path λ, which isn't calculated. Correlations that make electrons heavier are left out."], "values": {"plasma_frequency_eV": 4.19, "rms_fermi_velocity_1e5_m_per_s": 5.89, "resistivity_times_mean_free_path_1e-16_ohm_m2": 17.4, "lowest_plasma_frequency_eV": 4.15, "highest_plasma_frequency_eV": 4.2, "resistivity_times_mean_free_path_along_best_axis_1e-16_ohm_m2": 17.4, "resistivity_times_mean_free_path_along_worst_axis_1e-16_ohm_m2": 17.5}, "structure": {"cell": {"a": 5.587, "c": 27.484}, "sites": [["Sr", "3a", 0, 0, 0], ["Ca", "3b", 0, 0, 0.5], ["La", "6c", 0, 0, 0.2485], ["In", "6c", 0, 0, 0.1262], ["In", "6c", 0, 0, 0.3769]], "relaxed_in": "r²SCAN", "starting_structure": "a calculated one from the Alexandria database"}, "ground_state": {"method": "r²SCAN", "program": "dft", "energy_above_hull_meV_per_atom": 26, "magnetic_order": "none"}, "notes_on_the_results": {"notes": ["The plasma frequency is 4.20 eV in the ab plane and 4.15 along c, with a root mean square of 4.19. On their own k-mesh, these sums have 0.60 states per eV and atom at the Fermi level.", "The resistivity times λ is 17.4 × 10⁻¹⁶ Ω m² in the ab plane and 17.5 along c, with a harmonic mean of 17.4."]}, "run_times": {"this_property": ["r²SCAN single point with band energies (8 atoms, 196 k-points, bands at 42 k-points): 19 s on 4 vCPUs (AMD EPYC).", "r²SCAN single point with band energies, 6 runs (8 atoms, 196 k-points): from 9 s (bands at 98 k-points) to 25 s (bands at 663 k-points) on 16 vCPUs (AMD EPYC), summing to 98 s.", "BoltzTraP2, band interpolation and Boltzmann transport, 4 runs (8 atoms, 7 bands): from 5 s (42 irreducible k-points) to 8 s (98 irreducible k-points) on 4 vCPUs (AMD EPYC), summing to 26 s.", "Together these used 29 vCPU-minutes."]}}